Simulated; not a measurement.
{"formula": "CoRh5Ir4", "space_group": "P4/mmm", "property": "magnetic ground state among collinear orders", "method": {"name": "r²SCAN", "program": "dft", "known_error": "On metals of V to Ni other than oxides and halides in our tests, it told rightly whether a magnet has a net moment or is an antiferromagnet in 82 of 96, made strong magnets' net moments 14% too large on average, and gave moments to 13 of 22 that have no magnetic order. Its competing phases and elements may have used any of our builds. Put on one zero, their energies agreed within 0.13 meV per atom in nine of ten, but about one magnetic run in fifty ended in another state."}, "notes": ["The moments are spins alone, and a site's is that within a sphere whose radius is about 0.4 of its atom's shortest bond.", "A label such as Rh2 counts that element's sites, in the structure's order.", "The values with spin–orbit coupling rest on a further run, with no atom moved and the spins started along c. All the others leave it out.", "r²SCAN puts the magnetic metals Cr, Fe and Co too low in energy beside many of their compounds, so one that has been made can seem unstable, most of all where that element is among its competing phases.", "Plain r²SCAN's moments in the antiferromagnetic metals that we tested were about right where the measured ones are large, but 1 to 2 μB too high where those are about 2 μB or less. Plain r²SCAN also gives moments, small or large, to many metals that have no magnetic order."], "caution": "Some of these results are doubtful; see the notes after them.", "structure": {"cell": {"a": 2.695, "c": 18.845}, "sites": [["Co", "1a", 0, 0, 0], ["Rh", "1d", 0.5, 0.5, 0.5], ["Rh", "2h", 0.5, 0.5, 0.0932], ["Rh", "2h", 0.5, 0.5, 0.2962], ["Ir", "2g", 0, 0, 0.1948], ["Ir", "2g", 0, 0, 0.3983]], "relaxed_in": "r²SCAN", "starting_structure": "a calculated one from the Alexandria database"}, "values": {"magnetic_order": "antiferromagnetic", "kind_of_order_is_decided_in_this_method": true, "net_moment_μB_per_formula_unit": 0.0, "site_moments_μB": {"Co": [2.19, -2.19], "Rh2": [0.43, -0.43], "Rh3": [0.06, -0.06], "Ir1": [0.07, -0.07], "Ir2": [0.04, -0.04]}, "with_spin_orbit": {"sizes_of_spin_moments_μB": {"Co": 2.2, "Rh": {"from": 0.0, "to": 0.45}}}, "without_it_on_the_same_k_points": {"sizes_of_spin_moments_μB": {"Co": 2.2, "Rh": {"from": 0.0, "to": 0.44}}}, "list_of_orders": [{"order": "parallel spins", "energy_meV_per_magnetic_atom": 0}, {"order": "the ground state's order (spins opposed in none of the Co–Co pairs at 2.69 Å and all at 18.85 Å)", "energy_meV_per_magnetic_atom": 1.8}, {"order": "spins opposed in 1/4 of the Co–Co pairs at 2.69 Å and none at 18.85 Å", "energy_meV_per_magnetic_atom": 65}, {"order": "spins opposed in 1/4 of the Co–Co pairs at 2.69 Å and all at 18.85 Å", "energy_meV_per_magnetic_atom": 74}, {"order": "spins opposed in all of the Co–Co pairs at 2.69 Å and all at 18.85 Å", "energy_meV_per_magnetic_atom": 99}]}, "ground_state": {"method": "r²SCAN", "program": "dft", "energy_above_hull_meV_per_atom": 30}, "notes_on_the_results": {"notes": ["By their coarse meshes of k-points, the list's energies can be several meV off.", "Spins are parallel out to 18.08 Å, and opposed in all of the Co–Co pairs at 18.85 Å and in none at 18.86 Å. The spins form alternating (001) layers, 18.8 Å apart.", "This is the lowest state found from 11 collinear starts. The list's distances and energies, per Co, are from rougher runs with fewer k-points, on the structure relaxed from parallel spins. With the full k-points, and relaxed only where that promised a gain, this state lies 4.6 meV per Co below parallel spins. Relaxing this order promised next to no gain, so its structure is the one to which the parallel start relaxed. The list leaves out further states, from +100 up."]}}